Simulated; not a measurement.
{"series": "added HX (6.1 per nm², or 1/2 for each (1×1) cell of the unreconstructed face), on 4H-SiC(0001), with one H on each top Si atom", "what_changes": "the halogen X", "about": "These values are gathered from the members' own records, and the series may have further members that aren't given here. A pair of members is compared in the methods that have both. The methods disagree on it if two put it in opposite orders, each by more than any stated margin, and it's otherwise too close to tell if one is within that margin. Signs are counted likewise. A percentage is null where the mean size is within the margin. Agreement between methods doesn't show that they're right.", "quantities": [{"quantity": "the mean energy of HX(g) → HX(surface, split or whole), in eV", "methods_and_checks": ["r²SCAN+rVV10, on the lowest structures that a search on learned potentials and DFT's relaxations found. A mean or a change counts from the starting surface. RPBE, rev-vdW-DF2 and HSE06 are single points on the r²SCAN+rVV10 structures and lattice, and of those only rev-vdW-DF2 has dispersion. The cell keeps the untreated lattice, so a modified layer can be strained. Energies have no zero-point, thermal or spin–orbit terms, and none is a barrier. Against measurements, r²SCAN+rVV10 overbound atoms on metals by a mean 12% of their bonds (28% for halogens), where RPBE erred by 5%, and its shifts of levels were off by 38%. Both missed our marks. No binding energy was checked on a semiconductor."], "members": [{"member": "F", "note": "Back bonds broken in the cell: 8. Added atoms that lie beneath a neighbour: 1. Atoms other than H, N, O, S and halogens that lie over 1.2 Å from the starting places that they best match: 1 C (up to 4.4 Å; 1 lifted by over 1.5 Å, and at most 2.5) and 3 Si (up to 3.9 Å; 2 lifted by over 1.5 Å, and at most 2.8). Still whole: 0 of the 6 HF. New bonds among the surface's own atoms: 1 C–Si and 1 Si–Si.", "r²SCAN+rVV10": -1.15, "RPBE": -0.72, "rev-vdW-DF2": -1.0, "HSE06": -0.91}, {"member": "Cl", "note": "Back bonds broken in the cell: 7. Added atoms that lie beneath a neighbour: 1. Atoms other than H, N, O, S and halogens that lie over 1.2 Å from the starting places that they best match: 2 C (up to 4.5 Å; 2 lifted by over 1.5 Å, and at most 2.6) and 2 Si (up to 3.8 Å; 2 lifted by over 1.5 Å, and at most 3.3). Still whole: 0 of the 6 HCl. New bonds among the surface's own atoms: 1 C–Si.", "r²SCAN+rVV10": -0.66, "RPBE": -0.26, "rev-vdW-DF2": -0.58, "HSE06": -0.43}], "agreement": {"margin": 0.03, "all methods": {"on_each_member's_sign": {"agree": 2, "disagree": 0}, "on_each_pair's_order": {"agree": 1, "disagree": 0}}, "RPBE against r²SCAN+rVV10": {"on_each_member's_sign": {"agree": 2, "disagree": 0}, "on_each_pair's_order": {"agree": 1, "disagree": 0}, "mean_difference": 0.415, "mean_absolute_difference_as_percent_of_the_mean_size": 45.9, "mean_absolute_difference_in_changes_between_members_as_percent_of_their_mean_size": 6.1}, "rev-vdW-DF2 against r²SCAN+rVV10": {"on_each_member's_sign": {"agree": 2, "disagree": 0}, "on_each_pair's_order": {"agree": 1, "disagree": 0}, "mean_difference": 0.115, "mean_absolute_difference_as_percent_of_the_mean_size": 12.7, "mean_absolute_difference_in_changes_between_members_as_percent_of_their_mean_size": 14.3}, "HSE06 against r²SCAN+rVV10": {"on_each_member's_sign": {"agree": 2, "disagree": 0}, "on_each_pair's_order": {"agree": 1, "disagree": 0}, "mean_difference": 0.235, "mean_absolute_difference_as_percent_of_the_mean_size": 26.0, "mean_absolute_difference_in_changes_between_members_as_percent_of_their_mean_size": 2.0}}}, {"quantity": "the rise of the vacuum level over the slab's inside, in eV", "methods_and_checks": ["r²SCAN+rVV10, on the lowest structures that a search on learned potentials and DFT's relaxations found. A mean or a change counts from the starting surface. RPBE, rev-vdW-DF2 and HSE06 are single points on the r²SCAN+rVV10 structures and lattice, and of those only rev-vdW-DF2 has dispersion. The cell keeps the untreated lattice, so a modified layer can be strained. Energies have no zero-point, thermal or spin–orbit terms, and none is a barrier. Against measurements, r²SCAN+rVV10 overbound atoms on metals by a mean 12% of their bonds (28% for halogens), where RPBE erred by 5%, and its shifts of levels were off by 38%. Both missed our marks. No binding energy was checked on a semiconductor. A rebuilt layer's shift of levels depends on the structure that its search ended in, which all the methods share. In 76 such layers a second search moved it by a mean 22% (0.24 eV) in r²SCAN+rVV10, and by up to 2 eV, with a change of sign. It moved 78 plain overlayers' shifts by a mean 4%, and seven of those by 0.05 to 0.5 eV."], "members": [{"member": "F", "r²SCAN+rVV10": 0.39, "RPBE": 0.38, "rev-vdW-DF2": 0.38, "HSE06": 0.46}, {"member": "Cl", "r²SCAN+rVV10": 0.51, "RPBE": 0.5, "rev-vdW-DF2": 0.48, "HSE06": 0.57}], "agreement": {"margin": 0.03, "all methods": {"on_each_member's_sign": {"agree": 2, "disagree": 0}, "on_each_pair's_order": {"agree": 1, "disagree": 0}}, "RPBE against r²SCAN+rVV10": {"on_each_member's_sign": {"agree": 2, "disagree": 0}, "on_each_pair's_order": {"agree": 1, "disagree": 0}, "mean_difference": -0.01, "mean_absolute_difference_as_percent_of_the_mean_size": 2.2, "mean_absolute_difference_in_changes_between_members_as_percent_of_their_mean_size": 0.0}, "rev-vdW-DF2 against r²SCAN+rVV10": {"on_each_member's_sign": {"agree": 2, "disagree": 0}, "on_each_pair's_order": {"agree": 1, "disagree": 0}, "mean_difference": -0.02, "mean_absolute_difference_as_percent_of_the_mean_size": 4.4, "mean_absolute_difference_in_changes_between_members_as_percent_of_their_mean_size": 16.7}, "HSE06 against r²SCAN+rVV10": {"on_each_member's_sign": {"agree": 2, "disagree": 0}, "on_each_pair's_order": {"agree": 1, "disagree": 0}, "mean_difference": 0.065, "mean_absolute_difference_as_percent_of_the_mean_size": 14.4, "mean_absolute_difference_in_changes_between_members_as_percent_of_their_mean_size": 8.3}}}, {"quantity": "the energy to take off SiX₃(g), in eV", "methods_and_checks": ["r²SCAN+rVV10. Each value is one local removal from the lowest structure that a search found, with ligands from within 5 Å. What stays behind was only relaxed, so a value is an upper bound, and can jump by several eV between members with the atom that was within reach and how well its hole heals. All the methods share those structures, so their agreement doesn't make such a jump a trend in etching. None has been checked against a measurement. RPBE, rev-vdW-DF2 and HSE06 are single points on the r²SCAN+rVV10 structures and lattice, and of those only rev-vdW-DF2 has dispersion. The cell keeps the untreated lattice, so a modified layer can be strained. Energies have no zero-point, thermal or spin–orbit terms, and none is a barrier."], "members": [{"member": "F", "note": "Bonds cut: 1 Si–Si, 3 Si–H and 3 Si–F. It had none of its 3 ligands, and took 3 from other atoms.", "r²SCAN+rVV10": 3.96, "RPBE": 2.99, "rev-vdW-DF2": 3.77, "HSE06": 3.57}, {"member": "Cl", "note": "Bonds cut: 1 C–Si, 1 Si–H and 1 Si–Cl. It had 2 of its 3 ligands, and took 1 from other atoms.", "r²SCAN+rVV10": 3.53, "RPBE": 2.23, "rev-vdW-DF2": 3.47, "HSE06": 2.94}], "agreement": {"margin": 0.03, "all methods": {"on_each_member's_sign": {"agree": 2, "disagree": 0}, "on_each_pair's_order": {"agree": 1, "disagree": 0}}, "RPBE against r²SCAN+rVV10": {"on_each_member's_sign": {"agree": 2, "disagree": 0}, "on_each_pair's_order": {"agree": 1, "disagree": 0}, "mean_difference": -1.13, "mean_absolute_difference_as_percent_of_the_mean_size": 30.3, "mean_absolute_difference_in_changes_between_members_as_percent_of_their_mean_size": 76.7}, "rev-vdW-DF2 against r²SCAN+rVV10": {"on_each_member's_sign": {"agree": 2, "disagree": 0}, "on_each_pair's_order": {"agree": 1, "disagree": 0}, "mean_difference": -0.125, "mean_absolute_difference_as_percent_of_the_mean_size": 3.3, "mean_absolute_difference_in_changes_between_members_as_percent_of_their_mean_size": 30.2}, "HSE06 against r²SCAN+rVV10": {"on_each_member's_sign": {"agree": 2, "disagree": 0}, "on_each_pair's_order": {"agree": 1, "disagree": 0}, "mean_difference": -0.49, "mean_absolute_difference_as_percent_of_the_mean_size": 13.1, "mean_absolute_difference_in_changes_between_members_as_percent_of_their_mean_size": 46.5}}}, {"quantity": "the energy to take off SiX₄(g), in eV", "methods_and_checks": ["r²SCAN+rVV10. Each value is one local removal from the lowest structure that a search found, with ligands from within 5 Å. What stays behind was only relaxed, so a value is an upper bound, and can jump by several eV between members with the atom that was within reach and how well its hole heals. All the methods share those structures, so their agreement doesn't make such a jump a trend in etching. None has been checked against a measurement. RPBE, rev-vdW-DF2 and HSE06 are single points on the r²SCAN+rVV10 structures and lattice, and of those only rev-vdW-DF2 has dispersion. The cell keeps the untreated lattice, so a modified layer can be strained. Energies have no zero-point, thermal or spin–orbit terms, and none is a barrier."], "members": [{"member": "F", "note": "Bonds cut: 1 C–Si and 1 Si–F. It had 3 of its 4 ligands, and took 1 from other atoms.", "r²SCAN+rVV10": 2.88, "RPBE": 1.78, "rev-vdW-DF2": 2.59, "HSE06": 2.35}, {"member": "Cl", "note": "Bonds cut: 1 C–Si and 1 Si–Cl. It had 3 of its 4 ligands, and took 1 from other atoms.", "r²SCAN+rVV10": 1.59, "RPBE": 0.18, "rev-vdW-DF2": 1.45, "HSE06": 0.83}], "agreement": {"margin": 0.03, "all methods": {"on_each_member's_sign": {"agree": 2, "disagree": 0}, "on_each_pair's_order": {"agree": 1, "disagree": 0}}, "RPBE against r²SCAN+rVV10": {"on_each_member's_sign": {"agree": 2, "disagree": 0}, "on_each_pair's_order": {"agree": 1, "disagree": 0}, "mean_difference": -1.25, "mean_absolute_difference_as_percent_of_the_mean_size": 56.2, "mean_absolute_difference_in_changes_between_members_as_percent_of_their_mean_size": 24.0}, "rev-vdW-DF2 against r²SCAN+rVV10": {"on_each_member's_sign": {"agree": 2, "disagree": 0}, "on_each_pair's_order": {"agree": 1, "disagree": 0}, "mean_difference": -0.215, "mean_absolute_difference_as_percent_of_the_mean_size": 9.6, "mean_absolute_difference_in_changes_between_members_as_percent_of_their_mean_size": 11.6}, "HSE06 against r²SCAN+rVV10": {"on_each_member's_sign": {"agree": 2, "disagree": 0}, "on_each_pair's_order": {"agree": 1, "disagree": 0}, "mean_difference": -0.645, "mean_absolute_difference_as_percent_of_the_mean_size": 28.9, "mean_absolute_difference_in_changes_between_members_as_percent_of_their_mean_size": 17.8}}}, {"quantity": "the energy to take off CX₄(g), in eV", "methods_and_checks": ["r²SCAN+rVV10. Each value is one local removal from the lowest structure that a search found, with ligands from within 5 Å. What stays behind was only relaxed, so a value is an upper bound, and can jump by several eV between members with the atom that was within reach and how well its hole heals. All the methods share those structures, so their agreement doesn't make such a jump a trend in etching. None has been checked against a measurement. RPBE, rev-vdW-DF2 and HSE06 are single points on the r²SCAN+rVV10 structures and lattice, and of those only rev-vdW-DF2 has dispersion. The cell keeps the untreated lattice, so a modified layer can be strained. Energies have no zero-point, thermal or spin–orbit terms, and none is a barrier."], "members": [{"member": "F", "note": "Bonds cut: 2 C–Si, 2 C–H and 4 Si–F. It had none of its 4 ligands, and took 4 from other atoms. With the rest in its lowest known form it would be 9.30 eV in r²SCAN+rVV10.", "r²SCAN+rVV10": 9.93, "RPBE": 8.51, "rev-vdW-DF2": 9.29, "HSE06": 9.16}, {"member": "Cl", "note": "Bonds cut: 2 C–Si, 2 C–H and 4 Si–Cl. It had none of its 4 ligands, and took 4 from other atoms.", "r²SCAN+rVV10": 8.31, "RPBE": 6.52, "rev-vdW-DF2": 7.58, "HSE06": 7.44}], "agreement": {"margin": 0.03, "all methods": {"on_each_member's_sign": {"agree": 2, "disagree": 0}, "on_each_pair's_order": {"agree": 1, "disagree": 0}}, "RPBE against r²SCAN+rVV10": {"on_each_member's_sign": {"agree": 2, "disagree": 0}, "on_each_pair's_order": {"agree": 1, "disagree": 0}, "mean_difference": -1.61, "mean_absolute_difference_as_percent_of_the_mean_size": 17.6, "mean_absolute_difference_in_changes_between_members_as_percent_of_their_mean_size": 22.8}, "rev-vdW-DF2 against r²SCAN+rVV10": {"on_each_member's_sign": {"agree": 2, "disagree": 0}, "on_each_pair's_order": {"agree": 1, "disagree": 0}, "mean_difference": -0.685, "mean_absolute_difference_as_percent_of_the_mean_size": 7.5, "mean_absolute_difference_in_changes_between_members_as_percent_of_their_mean_size": 5.6}, "HSE06 against r²SCAN+rVV10": {"on_each_member's_sign": {"agree": 2, "disagree": 0}, "on_each_pair's_order": {"agree": 1, "disagree": 0}, "mean_difference": -0.82, "mean_absolute_difference_as_percent_of_the_mean_size": 9.0, "mean_absolute_difference_in_changes_between_members_as_percent_of_their_mean_size": 6.2}}}]}